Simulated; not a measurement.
{"formula": "Ni2SiO4", "space_group": "Pnma", "property": "pair of antisites", "of": {"defect": "Ni and Si on each other's sites", "charge": 0}, "method": {"name": "r²SCAN+U (U = 2.4 eV on Ni) supercell, relaxed in a fixed cell", "program": "dft", "known_error": "It wasn't checked against measurement; in our tests larger cells changed it by up to 0.52 eV, and may change it by more where the two atoms aren't neighbours or leave their sites."}, "notes": ["Two nearby atoms of unlike elements, from among Ni and Si, were exchanged in an antiferromagnetic supercell of 112 atoms that repeats every 11.2 Å, and all atoms were relaxed in the fixed cell.", "Only the neutral defect was calculated, though in a crystal with a gap a charged one may cost less.", "An element's sites are numbered in the order in which the structure lists them.", "The remaining notes are on the crystal's structure and ground state.", "In our tests on oxides of divalent Mn or Ni, the gap in r²SCAN with a U was mostly too narrow, by up to 1.8 eV.", "r²SCAN+U can choose the wrong magnetic order, or give one to a crystal that really has none."], "caution": "Some of these results are doubtful; see the notes after them.", "values": {"energy_to_exchange_two_nearby_atoms_eV": 3.17}, "structure": {"cell": {"a": 10.14, "b": 5.92, "c": 4.735}, "sites": [["Ni", "4a", 0, 0, 0], ["Ni", "4c", 0.2268, 0.25, 0.4928], ["Si", "4c", 0.4058, 0.25, 0.9267], ["O", "4c", 0.055, 0.25, 0.7171], ["O", "4c", 0.4065, 0.25, 0.2682], ["O", "8d", 0.163, 0.5301, 0.2744]], "relaxed_in": "r²SCAN+U (U = 2.4 eV on Ni)", "starting_structure": "a measured one from the Crystallography Open Database"}, "ground_state": {"method": "r²SCAN+U", "program": "dft", "energy_above_hull_meV_per_atom": 0, "magnetic_order": "antiferromagnetic"}, "notes_on_the_results": {"notes": ["The cheapest pair is Ni1–Si (2.68 Å), whose exchange takes 3.17 eV.", "The mean distance to the atoms that were nearest to each site goes from 2.08 to 1.84 Å with Si on Ni1's site (6 O, which end at 1.70 to 1.94 Å) and from 1.64 to 1.94 Å with Ni on Si's site (4 O, which end at 1.81 to 2.03 Å). The distances that shorten by 0.4 Å or more, to under 3.6 Å, are 1 O–Si from 2.11 to 1.70 Å, 1 Ni–O from 3.78 to 3.35 Å, 2 O–O from 3.30 to 2.63 Å, 1 O–O from 3.09 to 2.66 Å and 1 O–O from 4.15 to 3.57 Å.", "The exchanged atoms' moments: Ni +1.6 μB, against +1.7 on its own site. Each is counted in a sphere whose size follows the atom's shortest bond, so part of a change can come from that. The crystal's gap in r²SCAN+U is 3.88 eV, and the swap leaves 5.0 electrons in it, about 0.5 eV above the valence band (from 0.3 to 0.8 eV in this cell). Its empty levels lie down to about 0.2 eV under the conduction band, and further filled levels lie up to about 0.2 eV above the valence band.", "With a U, electrons can settle in several states. Those beside the swap weren't fully searched, and no start moved an electron between atoms, so a lower state may have been missed.", "A learned potential (PET-OMat) gave DFT its first guesses, and found no other low minimum by pushing the atoms around this pair, leaving aside any in which it goes back. Also relaxed: another Ni1–Si (2.68 Å), 0.01 eV higher; Ni2–Si (2.74 Å), 0.50 eV higher; another Ni2–Si (2.74 Å), 0.50 eV higher. Further pairs were relaxed only with that potential, which puts Ni2–Si (3.27 Å) and another Ni2–Si (3.27 Å) higher, though it can misrank them."]}, "run_times": {"this_property": ["The learned potential PET-OMat, relaxations of a supercell with an antisite pair (112 atoms, 6 defect positions): 1.8 min on 16 vCPUs (Intel Xeon).", "r²SCAN+U relaxation in a fixed cell, 6 runs (112 atoms, 4 k-points, spin-polarised): from 71 s to 2.0 min (both of those: 5 steps) on 16 vCPUs (AMD EPYC), summing to 8.8 min.", "r²SCAN+U single point, 6 runs (112 atoms, spin-polarised): from 51 s (4 k-points) to 3.0 min (16 k-points) on 16 vCPUs (AMD EPYC), summing to 9.4 min.", "r²SCAN+U single point, 2 runs (56 atoms, spin-polarised): 41 s (8 k-points) and 2.5 min (32 k-points) on 4 vCPUs (Intel Xeon).", "Together these used 5.5 vCPU-hours.", "Its runs, timed or not, include those on the perfect crystal."]}}